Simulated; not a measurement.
{"formula": "ScMgAu", "space_group": "P6_3/mmc", "property": "Bader charges", "method": {"name": "r²SCAN, with Bader's analysis of the density", "program": "our DFT code", "known_error": "In our tests on over 100 crystals, our DFT code's and VASP's mean charges of an element differed by 0.01 e in the median, and by about 0.3 e at most, in perchlorates, where our DFT code's match a calculation with all the electrons."}, "notes": ["A Bader charge is not an oxidation state: in a salt it's usually smaller, and in an alloy it also counts how the atoms share the space.", "Our own script averages the atoms' charges, and gives any maximum of the density on a bond between two like atoms of a non-metal or metalloid to those atoms.", "Electrons between the atoms, as in an electride, count as an atom's unless the density has a maximum there.", "The values leave out spin–orbit coupling."], "caution": "The crystal's structure or ground state is in some doubt; see the notes after the results.", "values": {"mean_charges_e": {"Sc": 1.56, "Mg": 1.44, "Au": -2.98}, "mean_basin_volumes_Å3": {"Sc": 11.8, "Mg": 7.2, "Au": 39.7}}, "structure": {"cell": {"a": 4.819, "c": 5.848}, "sites": [["Sc", "2c", "1/3", "2/3", 0.25], ["Mg", "2a", 0, 0, 0], ["Au", "2d", "1/3", "2/3", 0.75]], "relaxed_in": "r²SCAN", "starting_structure": "a calculated one from the Open Quantum Materials Database"}, "ground_state": {"method": "r²SCAN", "program": "our DFT code", "energy_above_hull_meV_per_atom": 8, "magnetic_order": "none"}, "notes_on_the_results": {"notes": ["The remaining notes are on the crystal's structure and ground state.", "The crystal lies 8 meV per atom above another structure of this formula, one from OQMD in space group Pnma."]}, "run_times": {"this_property": ["Our DFT code, r²SCAN single point with Bader charges (6 atoms, 900 k-points): 13 s on 4 vCPUs (AMD EPYC)."]}}